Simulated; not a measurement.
{"formula": "Na4CoO3", "space_group": "Cc", "property": "electric field gradients and quadrupole couplings", "method": {"name": "r²SCAN+U (U = 2.3 eV on Co)", "program": "dft", "known_error": "In our tests on 74 crystals, none a known magnet or with a U, 83 quadrupole couplings lay typically 10% from the measured ones, but small ones can be far off, and in four salts with nearly degenerate d orbitals Fe's Mössbauer splittings were mostly 1.6 to 3 times too large."}, "notes": ["The gradients are for atoms at rest. Vzz is the tensor's principal value of largest size. A coupling is the size of eQVzz/h, for the isotope's tabulated quadrupole moment Q (Stone, IAEA, INDC(NDS)-0833, 2021). A site's number counts its element's sites in the structure's order.", "The gradients are those of the magnetic state, whose order, uneven filling of the orbitals or slight distortion can give a site a gradient or an asymmetry that the structure's symmetry forbids. Where it makes a site's atoms differ, the largest is given. An NQR line leaves out the hyperfine field of that order, which would split it.", "The remaining notes are on the crystal's structure and ground state.", "In our tests on oxides, the gap in r²SCAN with a U missed measured ones by 0.5 eV on average, and was about as often too wide as too narrow.", "r²SCAN+U can choose the wrong magnetic order, or give one to a crystal that really has none."], "caution": "The crystal's structure or ground state is in some doubt; see the notes after the results.", "values": {"sites": {"Na1": {"Vzz_1e21_V_per_m2": 2.95, "asymmetry": 0.4, "Vzz_axis": "at 82° to its shortest bond (to O)", "isotope": "23Na", "quadrupole_coupling_size_MHz": 7.43, "highest_NQR_line_MHz": 3.81}, "Na2": {"Vzz_1e21_V_per_m2": 1.86, "asymmetry": 0.71, "isotope": "23Na", "quadrupole_coupling_size_MHz": 4.68, "highest_NQR_line_MHz": 2.52}, "Na3": {"Vzz_1e21_V_per_m2": 1.79, "asymmetry": 0.49, "Vzz_axis": "at 71° to its shortest bond (to O)", "isotope": "23Na", "quadrupole_coupling_size_MHz": 4.49, "highest_NQR_line_MHz": 2.34}, "Na4": {"Vzz_1e21_V_per_m2": 2.49, "asymmetry": 0.63, "Vzz_axis": "at 90° to its shortest bond (to O)", "isotope": "23Na", "quadrupole_coupling_size_MHz": 6.26, "highest_NQR_line_MHz": 3.33}, "Co": {"Vzz_1e21_V_per_m2": 3.29, "asymmetry": 0.56, "isotope": "59Co", "quadrupole_coupling_size_MHz": 33.5, "highest_NQR_line_MHz": 6.94}, "O1": {"Vzz_1e21_V_per_m2": 2.54, "asymmetry": 0.49, "isotope": "17O", "quadrupole_coupling_size_MHz": 1.57, "highest_NQR_line_MHz": 0.452}, "O2": {"Vzz_1e21_V_per_m2": 3.75, "asymmetry": 0.54, "isotope": "17O", "quadrupole_coupling_size_MHz": 2.32, "highest_NQR_line_MHz": 0.662}, "O3": {"Vzz_1e21_V_per_m2": 3.81, "asymmetry": 0.45, "isotope": "17O", "quadrupole_coupling_size_MHz": 2.36, "highest_NQR_line_MHz": 0.683}}}, "structure": {"cell": {"a": 10.946, "b": 5.721, "c": 8.092, "beta": 113.69}, "sites": [["Na", "4a", 0, 0.1555, 0], ["Na", "4a", 0.0966, 0.3417, 0.6856], ["Na", "4a", 0.1968, 0.2122, 0.4044], ["Na", "4a", 0.2729, 0.3355, 0.0889], ["Co", "4a", 0.3693, 0.1459, 0.8056], ["O", "4a", 0.0333, 0.4917, 0.395], ["O", "4a", 0.2014, 0.0051, 0.6629], ["O", "4a", 0.3193, 0.4488, 0.8476]], "relaxed_in": "r²SCAN+U (U = 2.3 eV on Co)", "starting_structure": "a measured one from the Crystallography Open Database"}, "ground_state": {"method": "r²SCAN+U", "program": "dft", "energy_above_hull_meV_per_atom": 0, "magnetic_order": "antiferromagnetic"}, "notes_on_the_results": {"notes": ["The remaining notes are on the crystal's structure and ground state.", "The crystal's relaxation began in space group P1 with 16 atoms in the primitive cell, and ended within 0.03 Å of the higher symmetry of space group Cc.", "The electrons with a U may settle in several states, and this is the lowest that a search found in this cell."]}, "run_times": {"this_property": ["r²SCAN+U single point with electric field gradients (32 atoms, 96 k-points, spin-polarised): 2.8 min on 16 vCPUs (AMD EPYC)."]}}